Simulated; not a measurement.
{"material": "amorphous AlScO₃ on GaAs", "family": "amorphous insulators on silicon, germanium and other cubic channels", "design": {"channel": "GaAs", "host": "Al", "guest": "Sc", "share": 0.5, "nitrogen": 0}, "what": "one periodic stack of amorphous AlScO₃ and GaAs(001), with two interfaces", "formula": "Al29Ga48Sc29As40O99", "method": "A stack is periodic, with two abrupt interfaces on GaAs(001), and has no native oxide, interlayer, hydrogen or fixed charge. Both of the channel's faces end in Ga. The insulator has just enough extra anions to take the electrons of the faces' cut bonds. The insulator was melted and quenched between the faces by the learned potential PET-MAD, with every mass set to 25 u, under restraints that keep the channel whole, its back bonds free of anions, the anions apart and the film unpolarised. Then r²SCAN relaxed it for up to about eight steps at one k-point, with the channel's inner planes held, and lined up the two sides by the potentials at their atoms. The insulator's edges are medians over 6 cells of the glass alone, which PET-MAD quenched and r²SCAN relaxed. They are from PBE0 with 1/ε∞ of exact exchange, in one snapshot of PET-MAD's zero-point and 300 K vibrations. The channel's edges are HSE06's at r²SCAN's lattice, with the valence edge raised as spin–orbit coupling raises r²SCAN's. The code is our DFT code, but for the channel's lattice and spin–orbit shift and the glass's ε∞, which are VASP's.", "check_against_measurements": {"summary": "This method failed its check, against internal photoemission from one group on 12 channels and photoemission from seven groups on silicon. Between channels, a change in the insulator's conduction edge over the channel's valence edge was 0.68 eV off (root mean square), where 0.5 was allowed and predicting no change gives 0.70. A change of insulator was 0.69 eV off for electrons, against 0.64, and 0.87 for holes, against 0.92. Without silica, both were about twice as far off as predicting no change. Against internal photoemission, the conduction edges of insulators other than silica lay 0.5 eV too low on silicon, on average, and 0.5 eV too high on germanium. Barriers for holes were 0.7 eV too high on average, and Al₂O₃'s and HfO₂'s on silicon 0.9 to 2.3 eV too high. Nine of the alloy channels weren't compared, SiGe among them. The channel's gap, which the barrier for electrons subtracts, is unchecked, as are the density, the permittivity and the bonds.", "properties": {}}, "caveats": ["The potential feels no long-range field, and it sets where the ions near the interface end up, and so the interface's dipole. Melting eight pairs again in r²SCAN moved their mean barriers by up to 0.7 eV, and the standard errors leave that out.", "A stack has a gap if r²SCAN gives it over 0.3 eV at its one k-point. The others are averaged in, and the mean is unsound if they are the majority.", "By our own rule, a cell is partly crystallised if its cations' strongest Bragg peak is over half a perfect crystal's. Glassy ones have 0.15 to 0.4 of it, and some lie between.", "The hybrid's gaps of these glasses can miss those of real films by about 2 eV either way. Silica's is 9.9 eV against a measured 8.9 (Afanas'ev and Stesmans, 2000)."], "against_photoemission": "This very pair wasn't compared. In the check's Al₂O₃ on GaAs, the insulator's conduction edge over the channel's valence edge is 0.12 eV below one group's measured value, and the barrier for holes is 1.19 eV above what follows from that group's gap of the insulator. In the check's AlLaO₃ on GaAs, the insulator's conduction edge over the channel's valence edge is 0.48 eV above one group's measured value, and the barrier for holes is 0.13 eV below what follows from that group's gap of the insulator. This design may miss by another amount.", "this_stack": {"electron_barrier_ev": 2.176, "hole_barrier_ev": 3.121, "r2scan_gap_at_one_k_point_ev": 1.65}, "mean_of_all_stacks": {"electron_barrier_ev": 2.325, "hole_barrier_ev": 2.975, "percent_with_a_gap": 100.0}, "partly_crystallised": false, "strongest_bragg_peak_of_the_cations": 0.195, "mean_atom_of_the_channel_faces": {"bonds_to_insulator_anions": 2.062, "bonds_to_insulator_cations": 0.125, "bonds_along_the_face": 0.0, "share_with_under_four_bonds": 0.062}, "largest_force_left_ev_angstrom": 0.114, "quench_ps": 13.8, "structure_from_learned_potential": {"lattice_angstrom": [[11.336, 0.0, 0.0], [0.0, 11.336, 0.0], [0.0, 0.0, 30.931]], "sites_fractional": [["Ga", 0.0553, 0.0519, 0.4603], ["Ga", 0.2642, 0.2831, 0.4596], ["Ga", 0.9929, 0.5032, 0.4532], ["Ga", 0.271, 0.7524, 0.4484], ["Ga", 0.4769, 0.9881, 0.4587], ["Ga", 0.7946, 0.2722, 0.4661], ["Ga", 0.554, 0.5582, 0.4549], ["Ga", 0.767, 0.7535, 0.4544], ["As", 0.1352, 0.3906, 0.4114], ["As", 0.3799, 0.1389, 0.4155], ["As", 0.1301, 0.8842, 0.4146], ["As", 0.3934, 0.6241, 0.4059], ["As", 0.6389, 0.3781, 0.4204], ["As", 0.8911, 0.1331, 0.4165], ["As", 0.632, 0.8857, 0.4145], ["As", 0.8806, 0.6302, 0.4067], ["Ga", 0.0062, 0.2576, 0.3672], ["Ga", 0.256, 0.0063, 0.3674], ["Ga", 0.0071, 0.7585, 0.3658], ["Ga", 0.2577, 0.5052, 0.3637], ["Ga", 0.5095, 0.2558, 0.3693], ["Ga", 0.7572, 0.0065, 0.3685], ["Ga", 0.5119, 0.7627, 0.3651], ["Ga", 0.7512, 0.4983, 0.3666], ["As", 0.125, 0.125, 0.3207], ["As", 0.375, 0.375, 0.3207], ["As", 0.125, 0.625, 0.3207], ["As", 0.375, 0.875, 0.3207], ["As", 0.625, 0.125, 0.3207], ["As", 0.875, 0.375, 0.3207], ["As", 0.625, 0.625, 0.3207], ["As", 0.875, 0.875, 0.3207], ["Ga", 0.0, 0.0, 0.2749], ["Ga", 0.25, 0.25, 0.2749], ["Ga", 0.0, 0.5, 0.2749], ["Ga", 0.25, 0.75, 0.2749], ["Ga", 0.5, 0.0, 0.2749], ["Ga", 0.75, 0.25, 0.2749], ["Ga", 0.5, 0.5, 0.2749], ["Ga", 0.75, 0.75, 0.2749], ["As", 0.125, 0.375, 0.2291], ["As", 0.375, 0.125, 0.2291], ["As", 0.125, 0.875, 0.2291], ["As", 0.375, 0.625, 0.2291], ["As", 0.625, 0.375, 0.2291], ["As", 0.875, 0.125, 0.2291], ["As", 0.625, 0.875, 0.2291], ["As", 0.875, 0.625, 0.2291], ["Ga", 0.0, 0.25, 0.1833], ["Ga", 0.25, 0.0, 0.1833], ["Ga", 0.0, 0.75, 0.1833], ["Ga", 0.25, 0.5, 0.1833], ["Ga", 0.5, 0.25, 0.1833], ["Ga", 0.75, 0.0, 0.1833], ["Ga", 0.5, 0.75, 0.1833], ["Ga", 0.75, 0.5, 0.1833], ["As", 0.125, 0.125, 0.1374], ["As", 0.375, 0.375, 0.1374], ["As", 0.125, 0.625, 0.1374], ["As", 0.375, 0.875, 0.1374], ["As", 0.625, 0.125, 0.1374], ["As", 0.875, 0.375, 0.1374], ["As", 0.625, 0.625, 0.1374], ["As", 0.875, 0.875, 0.1374], ["Ga", 0.0077, 0.9959, 0.0896], ["Ga", 0.2424, 0.2517, 0.0897], ["Ga", 0.9935, 0.505, 0.0901], ["Ga", 0.248, 0.7506, 0.0916], ["Ga", 0.5012, 0.0044, 0.0887], ["Ga", 0.7482, 0.2481, 0.0909], ["Ga", 0.4976, 0.5064, 0.0919], ["Ga", 0.7513, 0.7493, 0.0877], ["As", 0.1172, 0.3843, 0.0444], ["As", 0.3675, 0.1294, 0.0424], ["As", 0.1166, 0.8534, 0.0425], ["As", 0.3778, 0.6344, 0.0456], ["As", 0.6087, 0.3697, 0.0472], ["As", 0.8903, 0.1413, 0.0439], ["As", 0.621, 0.8743, 0.0397], ["As", 0.8605, 0.6093, 0.0382], ["Ga", 0.9743, 0.3039, 0.9912], ["Ga", 0.2595, 0.9751, 0.0032], ["Ga", 0.0072, 0.6766, 0.9837], ["Ga", 0.2524, 0.5056, 0.0007], ["Ga", 0.4525, 0.2966, 0.9984], ["Ga", 0.7892, 0.9825, 0.0108], ["Ga", 0.4715, 0.753, 0.9866], ["Ga", 0.7259, 0.4564, 0.9908], ["Sc", 0.6169, 0.5477, 0.817], ["O", 0.4428, 0.1234, 0.7932], ["O", 0.5218, 0.2349, 0.5524], ["Sc", 0.7743, 0.6867, 0.6403], ["O", 0.5017, 0.9893, 0.5179], ["O", 0.5349, 0.8282, 0.7167], ["O", 0.7613, 0.2703, 0.6006], ["Al", 0.1087, 0.661, 0.5353], ["Sc", 0.7553, 0.3171, 0.8332], ["O", 0.8466, 0.376, 0.9689], ["O", 0.3594, 0.3818, 0.6295], ["Sc", 0.2448, 0.3547, 0.7543], ["O", 0.3519, 0.4992, 0.8537], ["Sc", 0.2891, 0.0185, 0.6469], ["O", 0.9084, 0.6868, 0.9339], ["Al", 0.0224, 0.9362, 0.9461], ["O", 0.2714, 0.9425, 0.7926], ["Sc", 0.6142, 0.8209, 0.8455], ["Al", 0.6961, 0.9057, 0.5879], ["O", 0.636, 0.7941, 0.5526], ["Sc", 0.5712, 0.119, 0.8441], ["Al", 0.997, 0.991, 0.8477], ["O", 0.0914, 0.2851, 0.7393], ["Al", 0.8216, 0.1944, 0.6935], ["Sc", 0.6365, 0.5986, 0.5501], ["Sc", 0.5048, 0.5094, 0.6364], ["O", 0.2202, 0.7771, 0.7218], ["Sc", 0.9419, 0.4982, 0.7969], ["O", 0.6676, 0.2069, 0.7942], ["O", 0.3863, 0.6393, 0.6448], ["O", 0.1022, 0.8126, 0.5462], ["O", 0.9235, 0.6136, 0.8482], ["O", 0.8717, 0.0602, 0.6661], ["Al", 0.3985, 0.3682, 0.8312], ["O", 0.9716, 0.421, 0.5843], ["O", 0.5714, 0.6552, 0.8645], ["Sc", 0.9964, 0.1909, 0.7879], ["O", 0.0778, 0.9906, 0.7184], ["Sc", 0.7492, 0.7877, 0.9312], ["O", 0.311, 0.83, 0.8827], ["O", 0.7442, 0.6717, 0.7103], ["Al", 0.6268, 0.7277, 0.7453], ["Sc", 0.4697, 0.9647, 0.7647], ["O", 0.1594, 0.6195, 0.9704], ["O", 0.9572, 0.6907, 0.7707], ["O", 0.1662, 0.1684, 0.4834], ["O", 0.5026, 0.2255, 0.9465], ["Sc", 0.4726, 0.0804, 0.5752], ["Sc", 0.547, 0.2309, 0.7442], ["O", 0.6806, 0.6348, 0.4806], ["Sc", 0.3864, 0.35, 0.5647], ["O", 0.107, 0.0831, 0.8215], ["Al", 0.1148, 0.1432, 0.9255], ["O", 0.5944, 0.0645, 0.7237], ["Sc", 0.5184, 0.5795, 0.9175], ["O", 0.755, 0.2259, 0.522], ["O", 0.4842, 0.3959, 0.7831], ["O", 0.149, 0.6312, 0.8842], ["Sc", 0.0419, 0.7866, 0.6282], ["O", 0.3035, 0.5215, 0.7363], ["O", 0.1387, 0.0313, 0.9663], ["Sc", 0.1543, 0.4371, 0.6048], ["Sc", 0.7583, 0.045, 0.7764], ["O", 0.3311, 0.9741, 0.7098], ["Sc", 0.5824, 0.9628, 0.6667], ["O", 0.5546, 0.4744, 0.6965], ["Al", 0.9313, 0.9599, 0.7055], ["O", 0.9279, 0.4669, 0.7299], ["Sc", 0.932, 0.8842, 0.5398], ["Al", 0.2183, 0.5647, 0.84], ["Al", 0.8679, 0.7442, 0.8232], ["O", 0.3523, 0.403, 0.9725], ["O", 0.3775, 0.6715, 0.9405], ["O", 0.6305, 0.6242, 0.6136], ["O", 0.5768, 0.8811, 0.9053], ["O", 0.9999, 0.5693, 0.5119], ["O", 0.314, 0.5282, 0.5672], ["O", 0.5327, 0.6178, 0.7632], ["O", 0.9281, 0.3279, 0.8186], ["O", 0.9793, 0.1732, 0.582], ["O", 0.3738, 0.2783, 0.7157], ["Al", 0.007, 0.7058, 0.8873], ["O", 0.6303, 0.4235, 0.862], ["Al", 0.8625, 0.378, 0.623], ["O", 0.4338, 0.9048, 0.6387], ["O", 0.0556, 0.2678, 0.9442], ["O", 0.6135, 0.4414, 0.9448], ["O", 0.7544, 0.4618, 0.5451], ["O", 0.8959, 0.7545, 0.5938], ["O", 0.4753, 0.6108, 0.508], ["Al", 0.598, 0.3202, 0.9074], ["O", 0.8296, 0.9005, 0.7429], ["O", 0.0953, 0.8068, 0.9295], ["O", 0.7812, 0.8021, 0.8697], ["Al", 0.8689, 0.7506, 0.7309], ["O", 0.0226, 0.0248, 0.5166], ["O", 0.686, 0.2109, 0.8817], ["O", 0.6132, 0.0293, 0.6049], ["O", 0.705, 0.8511, 0.6417], ["O", 0.5493, 0.4423, 0.5738], ["O", 0.753, 0.4691, 0.7862], ["O", 0.2116, 0.2957, 0.5658], ["O", 0.6099, 0.69, 0.9581], ["Sc", 0.3729, 0.7888, 0.6818], ["O", 0.9303, 0.2856, 0.6652], ["Al", 0.3325, 0.2564, 0.6614], ["O", 0.015, 0.0358, 0.9015], ["O", 0.3803, 0.8986, 0.9669], ["Sc", 0.0306, 0.1193, 0.6404], ["Al", 0.9058, 0.4572, 0.5347], ["Sc", 0.1382, 0.1412, 0.5488], ["Al", 0.022, 0.3764, 0.7006], ["Al", 0.2056, 0.9271, 0.7397], ["O", 0.2448, 0.6934, 0.8075], ["O", 0.2788, 0.0257, 0.5709], ["Al", 0.3912, 0.1861, 0.9099], ["O", 0.1337, 0.6233, 0.5916], ["O", 0.8091, 0.9956, 0.5648], ["O", 0.9114, 0.3817, 0.4834], ["O", 0.8075, 0.4977, 0.6517], ["O", 0.2759, 0.2847, 0.8113], ["Sc", 0.7478, 0.4653, 0.7149], ["O", 0.9933, 0.8334, 0.8458], ["Al", 0.4252, 0.9108, 0.9111], ["O", 0.4614, 0.2746, 0.8699], ["O", 0.2434, 0.1714, 0.8963], ["O", 0.8804, 0.1416, 0.7415], ["O", 0.4239, 0.0498, 0.8825], ["Al", 0.334, 0.5448, 0.5111], ["O", 0.1301, 0.4981, 0.7977], ["O", 0.9449, 0.8001, 0.6829], ["O", 0.1203, 0.4424, 0.6655], ["O", 0.8821, 0.0619, 0.8202], ["O", 0.3914, 0.8455, 0.4685], ["Al", 0.658, 0.326, 0.5591], ["O", 0.0871, 0.9641, 0.6146], ["O", 0.7041, 0.2883, 0.7057], ["Al", 0.4574, 0.5002, 0.7401], ["O", 0.1944, 0.1767, 0.6538], ["Al", 0.23, 0.7138, 0.925], ["O", 0.2291, 0.8051, 0.6288], ["Al", 0.319, 0.8182, 0.8255], ["Sc", 0.2789, 0.1122, 0.8301], ["Sc", 0.1698, 0.6357, 0.7542], ["O", 0.3339, 0.7744, 0.5597], ["Al", 0.2197, 0.8817, 0.5756], ["O", 0.4134, 0.1418, 0.6358], ["Al", 0.292, 0.6675, 0.6007], ["O", 0.6268, 0.9775, 0.8111], ["Sc", 0.4761, 0.8124, 0.5258], ["O", 0.7209, 0.7339, 0.793], ["O", 0.4636, 0.8273, 0.8071], ["Al", 0.8284, 0.1506, 0.5671], ["O", 0.2199, 0.6414, 0.4933], ["O", 0.8694, 0.9151, 0.9638], ["O", 0.8727, 0.8278, 0.4869], ["O", 0.3422, 0.395, 0.4947]]}, "structure_after_r2scan": {"lattice_angstrom": [[11.336, 0.0, 0.0], [0.0, 11.336, 0.0], [0.0, 0.0, 30.931]], "sites_fractional": [["Ga", 0.0413, 0.0396, 0.4613], ["Ga", 0.2508, 0.2684, 0.4601], ["Ga", 0.98, 0.4909, 0.4549], ["Ga", 0.2574, 0.7408, 0.4494], ["Ga", 0.4627, 0.9769, 0.4617], ["Ga", 0.7815, 0.2603, 0.4663], ["Ga", 0.5392, 0.5474, 0.4559], ["Ga", 0.7532, 0.7413, 0.4552], ["As", 0.1262, 0.3835, 0.4127], ["As", 0.3744, 0.1314, 0.4168], ["As", 0.1221, 0.8774, 0.4152], ["As", 0.3847, 0.6185, 0.4063], ["As", 0.6313, 0.3725, 0.4209], ["As", 0.8833, 0.1267, 0.4163], ["As", 0.6233, 0.8812, 0.4165], ["As", 0.8741, 0.6227, 0.408], ["Ga", 0.0004, 0.2521, 0.3671], ["Ga", 0.2514, 0.0008, 0.368], ["Ga", 0.0012, 0.7525, 0.3661], ["Ga", 0.2504, 0.4984, 0.3643], ["Ga", 0.5044, 0.2514, 0.3694], ["Ga", 0.7513, 0.0012, 0.3688], ["Ga", 0.5067, 0.7582, 0.3658], ["Ga", 0.7465, 0.4935, 0.3667], ["As", 0.125, 0.125, 0.3207], ["As", 0.375, 0.375, 0.3207], ["As", 0.125, 0.625, 0.3207], ["As", 0.375, 0.875, 0.3207], ["As", 0.625, 0.125, 0.3207], ["As", 0.875, 0.375, 0.3207], ["As", 0.625, 0.625, 0.3207], ["As", 0.875, 0.875, 0.3207], ["Ga", 0.0, 0.0, 0.2749], ["Ga", 0.25, 0.25, 0.2749], ["Ga", 0.0, 0.5, 0.2749], ["Ga", 0.25, 0.75, 0.2749], ["Ga", 0.5, 0.0, 0.2749], ["Ga", 0.75, 0.25, 0.2749], ["Ga", 0.5, 0.5, 0.2749], ["Ga", 0.75, 0.75, 0.2749], ["As", 0.125, 0.375, 0.2291], ["As", 0.375, 0.125, 0.2291], ["As", 0.125, 0.875, 0.2291], ["As", 0.375, 0.625, 0.2291], ["As", 0.625, 0.375, 0.2291], ["As", 0.875, 0.125, 0.2291], ["As", 0.625, 0.875, 0.2291], ["As", 0.875, 0.625, 0.2291], ["Ga", 0.0, 0.25, 0.1833], ["Ga", 0.25, 0.0, 0.1833], ["Ga", 0.0, 0.75, 0.1833], ["Ga", 0.25, 0.5, 0.1833], ["Ga", 0.5, 0.25, 0.1833], ["Ga", 0.75, 0.0, 0.1833], ["Ga", 0.5, 0.75, 0.1833], ["Ga", 0.75, 0.5, 0.1833], ["As", 0.125, 0.125, 0.1374], ["As", 0.375, 0.375, 0.1374], ["As", 0.125, 0.625, 0.1374], ["As", 0.375, 0.875, 0.1374], ["As", 0.625, 0.125, 0.1374], ["As", 0.875, 0.375, 0.1374], ["As", 0.625, 0.625, 0.1374], ["As", 0.875, 0.875, 0.1374], ["Ga", 0.0069, 0.995, 0.09], ["Ga", 0.2438, 0.2497, 0.0903], ["Ga", 0.9943, 0.5042, 0.0897], ["Ga", 0.2471, 0.751, 0.0931], ["Ga", 0.4982, 0.0054, 0.0882], ["Ga", 0.7501, 0.2457, 0.0908], ["Ga", 0.4997, 0.5031, 0.0924], ["Ga", 0.7512, 0.7487, 0.0878], ["As", 0.1186, 0.3774, 0.0452], ["As", 0.3619, 0.1268, 0.0415], ["As", 0.1105, 0.8475, 0.0453], ["As", 0.3755, 0.6308, 0.049], ["As", 0.6077, 0.3638, 0.0478], ["As", 0.8879, 0.1347, 0.0434], ["As", 0.6141, 0.8699, 0.0403], ["As", 0.8561, 0.6055, 0.04], ["Ga", 0.9749, 0.2941, 0.9927], ["Ga", 0.2495, 0.9664, 0.005], ["Ga", 0.0001, 0.6672, 0.9843], ["Ga", 0.2545, 0.5021, 0.0038], ["Ga", 0.4526, 0.2934, 0.9978], ["Ga", 0.782, 0.9746, 0.0114], ["Ga", 0.4666, 0.742, 0.9895], ["Ga", 0.7212, 0.448, 0.9903], ["Sc", 0.5979, 0.5153, 0.8205], ["O", 0.4208, 0.091, 0.7954], ["O", 0.506, 0.2144, 0.5556], ["Sc", 0.7599, 0.6629, 0.6431], ["O", 0.4844, 0.9704, 0.5216], ["O", 0.5124, 0.7989, 0.7205], ["O", 0.7432, 0.2497, 0.6011], ["Al", 0.0907, 0.6466, 0.5367], ["Sc", 0.7399, 0.2807, 0.8319], ["O", 0.8536, 0.3802, 0.9734], ["O", 0.3428, 0.3601, 0.6312], ["Sc", 0.2239, 0.3278, 0.7554], ["O", 0.3274, 0.4657, 0.8567], ["Sc", 0.2658, 0.9929, 0.6503], ["O", 0.8917, 0.662, 0.9365], ["Al", 0.0088, 0.9175, 0.9485], ["O", 0.2499, 0.9121, 0.7962], ["Sc", 0.5945, 0.7871, 0.8492], ["Al", 0.682, 0.8853, 0.5911], ["O", 0.6218, 0.7758, 0.556], ["Sc", 0.5556, 0.0874, 0.8447], ["Al", 0.9792, 0.9625, 0.8495], ["O", 0.0693, 0.2606, 0.7401], ["Al", 0.7927, 0.1756, 0.6974], ["Sc", 0.6201, 0.5785, 0.5525], ["Sc", 0.4844, 0.4897, 0.6386], ["O", 0.1956, 0.7494, 0.7242], ["Sc", 0.9211, 0.4682, 0.7996], ["O", 0.6412, 0.1751, 0.7955], ["O", 0.3621, 0.6186, 0.6477], ["O", 0.088, 0.7994, 0.5492], ["O", 0.9029, 0.5848, 0.8509], ["O", 0.8444, 0.0445, 0.6725], ["Al", 0.3763, 0.3378, 0.8326], ["O", 0.9535, 0.3989, 0.586], ["O", 0.5535, 0.6188, 0.8698], ["Sc", 0.9781, 0.1581, 0.7876], ["O", 0.0427, 0.9609, 0.732], ["Sc", 0.7347, 0.7608, 0.9343], ["O", 0.2874, 0.8069, 0.8866], ["O", 0.7209, 0.6426, 0.7134], ["Al", 0.606, 0.6981, 0.7486], ["Sc", 0.4492, 0.9331, 0.7684], ["O", 0.1524, 0.6044, 0.9742], ["O", 0.9357, 0.6684, 0.7746], ["O", 0.1531, 0.1539, 0.4847], ["O", 0.4868, 0.2087, 0.9472], ["Sc", 0.4578, 0.0599, 0.5792], ["Sc", 0.5239, 0.2017, 0.7459], ["O", 0.6597, 0.6301, 0.4826], ["Sc", 0.3703, 0.3314, 0.5657], ["O", 0.089, 0.057, 0.8253], ["Al", 0.1001, 0.1216, 0.9257], ["O", 0.5728, 0.0355, 0.7261], ["Sc", 0.499, 0.5507, 0.9256], ["O", 0.7404, 0.2101, 0.5222], ["O", 0.463, 0.3691, 0.7853], ["O", 0.1315, 0.6076, 0.888], ["Sc", 0.0246, 0.7575, 0.63], ["O", 0.2818, 0.4962, 0.7397], ["O", 0.1248, 0.0139, 0.9678], ["Sc", 0.1368, 0.4173, 0.6062], ["Sc", 0.7414, 0.0111, 0.7746], ["O", 0.3017, 0.9453, 0.7131], ["Sc", 0.5686, 0.9335, 0.6706], ["O", 0.5318, 0.4594, 0.6989], ["Al", 0.9241, 0.9191, 0.6969], ["O", 0.9097, 0.4485, 0.732], ["Sc", 0.9145, 0.8683, 0.5413], ["Al", 0.1967, 0.5361, 0.8434], ["Al", 0.8498, 0.7169, 0.8257], ["O", 0.3699, 0.4187, 0.9737], ["O", 0.3664, 0.6627, 0.9443], ["O", 0.6117, 0.6033, 0.616], ["O", 0.5582, 0.8442, 0.91], ["O", 0.9834, 0.5536, 0.5146], ["O", 0.2995, 0.5102, 0.5692], ["O", 0.5113, 0.5917, 0.7684], ["O", 0.9133, 0.2974, 0.8202], ["O", 0.9623, 0.1472, 0.585], ["O", 0.3526, 0.2533, 0.7169], ["Al", 0.9866, 0.6752, 0.8895], ["O", 0.6211, 0.3877, 0.8621], ["Al", 0.8421, 0.3573, 0.6242], ["O", 0.4151, 0.8836, 0.644], ["O", 0.0481, 0.2489, 0.9451], ["O", 0.6098, 0.4113, 0.9453], ["O", 0.7389, 0.4439, 0.547], ["O", 0.8793, 0.7352, 0.5944], ["O", 0.4594, 0.5911, 0.5096], ["Al", 0.5871, 0.2914, 0.9072], ["O", 0.8106, 0.8751, 0.737], ["O", 0.0773, 0.7826, 0.9365], ["O", 0.7621, 0.7733, 0.8725], ["Al", 0.847, 0.7226, 0.7336], ["O", 0.0018, 0.0118, 0.5173], ["O", 0.6719, 0.1768, 0.8831], ["O", 0.5952, 0.0048, 0.6093], ["O", 0.6931, 0.8271, 0.6444], ["O", 0.5327, 0.4226, 0.5751], ["O", 0.7337, 0.4395, 0.7872], ["O", 0.194, 0.278, 0.5686], ["O", 0.6012, 0.6586, 0.9643], ["Sc", 0.3511, 0.7663, 0.6858], ["O", 0.9037, 0.2665, 0.6683], ["Al", 0.3118, 0.2337, 0.6623], ["O", 0.9984, 0.0128, 0.9032], ["O", 0.3697, 0.8873, 0.9706], ["Sc", 0.0031, 0.1082, 0.6461], ["Al", 0.8903, 0.4398, 0.5361], ["Sc", 0.1184, 0.1277, 0.5493], ["Al", 0.9996, 0.3553, 0.7026], ["Al", 0.1779, 0.8982, 0.7442], ["O", 0.224, 0.6648, 0.8111], ["O", 0.2425, 0.0053, 0.5758], ["Al", 0.3806, 0.1568, 0.9107], ["O", 0.1184, 0.6059, 0.5929], ["O", 0.7901, 0.9781, 0.5667], ["O", 0.8985, 0.3678, 0.4845], ["O", 0.7873, 0.4751, 0.6536], ["O", 0.2555, 0.2547, 0.8119], ["Sc", 0.7259, 0.4429, 0.7171], ["O", 0.9757, 0.8046, 0.8507], ["Al", 0.4079, 0.8819, 0.9142], ["O", 0.4465, 0.2443, 0.8697], ["O", 0.232, 0.1444, 0.8979], ["O", 0.8421, 0.1433, 0.7484], ["O", 0.4137, 0.0196, 0.8855], ["Al", 0.3174, 0.5283, 0.5127], ["O", 0.1081, 0.4717, 0.801], ["O", 0.9249, 0.7488, 0.6838], ["O", 0.1, 0.4154, 0.6668], ["O", 0.8644, 0.0247, 0.8196], ["O", 0.3735, 0.8366, 0.471], ["Al", 0.6409, 0.3071, 0.5598], ["O", 0.0281, 0.933, 0.6446], ["O", 0.672, 0.2678, 0.7068], ["Al", 0.4359, 0.4771, 0.7434], ["O", 0.1732, 0.1529, 0.6568], ["Al", 0.2152, 0.6938, 0.9278], ["O", 0.2099, 0.7948, 0.627], ["Al", 0.2961, 0.7903, 0.8293], ["Sc", 0.2603, 0.0837, 0.832], ["Sc", 0.1463, 0.6089, 0.7576], ["O", 0.3303, 0.7515, 0.561], ["Al", 0.219, 0.855, 0.5725], ["O", 0.3899, 0.1178, 0.6373], ["Al", 0.2772, 0.6476, 0.6018], ["O", 0.6094, 0.9444, 0.812], ["Sc", 0.4708, 0.7896, 0.5242], ["O", 0.7025, 0.7092, 0.7955], ["O", 0.4416, 0.7996, 0.8127], ["Al", 0.8121, 0.1325, 0.5673], ["O", 0.2049, 0.629, 0.4958], ["O", 0.8584, 0.8941, 0.9672], ["O", 0.8618, 0.8046, 0.4896], ["O", 0.3242, 0.3776, 0.4976]]}, "definitions": "The barrier for holes is the channel's valence edge less the insulator's, and that for electrons is the insulator's conduction edge less the channel's. By our own rule, the glass's valence edge passes over one filled level for every 20 anions, which in oxides usually puts it 0.2 to 0.7 eV under the highest, and with nitrogen can put it further. Its conduction edge passes over up to as many empty levels that are spread over fewer than ten atoms.", "run_times": ["r²SCAN and HSE06 on the channel's crystal in our DFT code (8 atoms): 46 s on 16 vCPUs (Intel Xeon).", "melt, quench and vibrations of the glass with PET-MAD, 6 runs (115 atoms): 2,733 to 3,621 s each on 4 vCPUs (AMD EPYC).", "r²SCAN relaxation of the glass in our DFT code, 6 runs (115 atoms): 91 to 997 s each on 16 vCPUs (AMD EPYC, Intel Xeon).", "levels of the glass in our DFT code, once with HSE06 and twice with dielectric-dependent PBE0, 6 runs (115 atoms): 231 to 349 s each on 16 vCPUs (AMD EPYC, Intel Xeon).", "melt and quench of the insulator on the channel with PET-MAD, 10 runs (245 atoms): 588 to 1,411 s each on 16 vCPUs (AMD EPYC, Intel Xeon).", "r²SCAN relaxation of the stack in our DFT code, 10 runs (245 atoms): 208 to 776 s each on 16 vCPUs (AMD EPYC, Intel Xeon)."]}